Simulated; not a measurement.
{"formula": "RbNa2NpCl6", "space_group": "R3", "property": "magnetic ground state among collinear orders", "method": {"name": "r²SCAN+U (U = 1 eV on Np)", "program": "dft", "known_error": "Our tests don't give its error for the magnetic order of a compound of Np or Pu, and it can choose the wrong order, or give one to a crystal that really has none."}, "notes": ["The moments are spins alone, and a site's is that within a sphere whose radius is about 0.4 of its atom's shortest bond.", "The values with spin–orbit coupling rest on a further run, with no atom moved and the spins started along c. All the others leave it out. A small change in an actinide's spin doesn't show that the coupling matters little.", "The moments on neptunium are the spins alone, without the orbital moment, which opposes the spin and is usually as large or larger. The real moments on neptunium, and their order, may be quite different, or they may vanish."], "caution": "Some of these results are doubtful; see the notes after them.", "values": {"magnetic_order": "ferromagnetic", "kind_of_order_is_decided_in_this_method": false, "net_moment_μB_per_formula_unit": 4.0, "magnetisation_T": 0.16, "site_moments_μB": {"Np": 3.71}, "with_spin_orbit": {"sizes_of_spin_moments_μB": {"Np": 3.58}, "net_spin_moment_μB_per_formula_unit": 3.88}, "without_it_on_the_same_k_points": {"sizes_of_spin_moments_μB": {"Np": 3.71}, "net_spin_moment_μB_per_formula_unit": 4.0}, "list_of_orders": [{"order": "parallel spins", "energy_meV_per_magnetic_atom": 0}, {"order": "spins opposed in 2/3 of the Np–Np pairs at 7.25 Å and 1/3 at 7.79 Å", "energy_meV_per_magnetic_atom": 0.1}, {"order": "spins opposed in none of the Np–Np pairs at 7.25 Å and all at 7.79 Å", "energy_meV_per_magnetic_atom": 0.1}, {"order": "spins opposed in 2/3 of the Np–Np pairs at 7.25 Å and 2/3 at 7.79 Å", "energy_meV_per_magnetic_atom": 0.1}]}, "structure": {"cell": {"a": 7.251, "c": 19.698}, "sites": [["Rb", "3a", 0, 0, 0], ["Na", "3a", 0, 0, 0.2083], ["Na", "3a", 0, 0, 0.721], ["Np", "3a", 0, 0, 0.5237], ["Cl", "9b", 0.0004, 0.3253, 0.1241], ["Cl", "9b", 0.0973, 0.7436, 0.285]], "relaxed_in": "r²SCAN+U (U = 1 eV on Np)", "starting_structure": "a calculated one from the Alexandria database"}, "ground_state": {"method": "r²SCAN+U", "program": "dft", "energy_above_hull_meV_per_atom": 45}, "notes_on_the_results": {"notes": ["By their coarse meshes of k-points, the list's energies can be several meV off.", "The magnetic order is undecided, since the lowest states are too close to rank with confidence. One of them has opposed spins and no net moment, and the values are for another. The spins lie 7.3 Å or more apart and hardly couple, so they would be paramagnetic at all but the lowest temperatures.", "This is the lowest state found from four collinear starts. The list's distances and energies, per Np, are from rougher runs with fewer k-points, on the structure relaxed from parallel spins. With the full k-points, and relaxed only where that promised a gain, the best other state lies within 0.1 meV per Np of it.", "The electrons with a U may settle in several states, and this is the lowest that a search found in this cell."]}}